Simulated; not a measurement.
{"formula": "Th7Rh3", "space_group": "P6_3mc", "property": "relaxed structure and ground state", "method": {"name": "optB88-vdW", "program": "VASP 6.6.1", "in_general": "The crystal is relaxed with density functional theory in VASP, a plane-wave PAW code, using optB88-vdW, a nonlocal van der Waals functional, with spin. DFT starts from a learned potential's guess (PET-MAD or PET-OMat) where that lies near the starting structure, and from the starting structure too where the guess goes far. A few collinear magnetic orders are tried wherever a moment survives, and the relaxation keeps the starting symmetry unless such an order lowers it. All this is at 0 K, for perfectly ordered crystals, without zero-point energy, spin–orbit coupling or a Hubbard U. VASP gives the energies, forces and stresses, and our own optimiser moves the atoms and the cell, with the stress corrected for the finite cutoff."}, "notes": ["Thorium has no stable isotope, so this crystal is radioactive."], "values": {"volume_Å3_per_atom": 27.53, "density_g_per_cm3": 11.66, "formation_energy_eV_per_atom": -0.605, "band_gap_eV": 0.0, "magnetic_order": "none"}, "structure": {"cell": {"a": 10.046, "c": 6.299}, "sites": [["Th", "2b", "1/3", "2/3", 0], ["Th", "6c", 0.1276, 0.8724, 0.1788], ["Th", "6c", 0.4573, 0.5427, 0.4734], ["Rh", "6c", 0.1861, 0.8139, 0.7335]], "relaxed_in": "optB88-vdW", "starting_structure": "a measured one from the Crystallography Open Database", "before_relaxation": {"space_group": "P6_3mc", "cell": {"a": 10.028, "c": 6.293}, "sites": [["Th", "2b", "1/3", "2/3", 0], ["Th", "6c", 0.126, 0.874, 0.19], ["Th", "6c", 0.456, 0.544, 0.47], ["Rh", "6c", 0.185, 0.815, 0.75]]}}, "measured": ["Measured at an unlisted temperature: a = 10.028 Å and c = 6.293 Å (Ferro and Rambaldi, Acta Crystallographica 14, 1094, 1961; COD 2310902). The relaxed volume is 0.5% larger. In the measured cell, the relaxed fractional coordinates put every atom within 0.08 Å of its measured place."], "notes_on_the_results": {"notes": ["Relaxed Th₇Rh₃: space group P6_3mc, 20 atoms in the primitive cell, 27.53 Å³ per atom, 11.66 g/cm³", "Neighbours: Th1 has 3 Rh at 3.06 Å and 12 Th at 3.65 to 3.96 Å. Th2 has 4 Rh (2 at 2.89, 1 at 2.98 and 1 at 3.64 Å) and 11 Th at 3.63 to 3.85 Å. Th3 has 4 Rh (2 at 2.89 and 2 at 3.58 Å, the nearest two 100° apart) and 11 Th at 3.48 to 3.96 Å. Rh has 9 Th (6 at 2.89 to 3.06 and 3 at 3.58 to 3.64 Å).", "Formation energy: −0.605 eV per atom, from fcc Th (space group Fm-3m) and fcc Rh (space group Fm-3m).", "Magnetism: no moments. No lower state came from starting with parallel spins.", "Band gap (optB88-vdW): none, so it is a metal. The density of states at the Fermi level, averaged over about 0.1 eV, is 1.19 per eV per atom."]}, "run_times": {"this_calculation": ["VASP, optB88-vdW single point, 4 runs (20 atoms): from 2.0 min (12 k-points, spin-polarised, light settings) to 7.5 min (112 k-points) on 32 vCPUs, summing to 17 min.", "The learned potential PET-OMat, finite-difference Hessian to precondition DFT's relaxation (20 atoms): 10 s on 4 vCPUs (AMD EPYC).", "VASP, optB88-vdW relaxation (20 atoms, 45 k-points, 5 steps): 15 min on 32 vCPUs (AMD EPYC).", "VASP, optB88-vdW single point with band energies (20 atoms, 112 k-points, bands at 52 k-points): 11 min on 32 vCPUs (Intel Xeon).", "Together these used 23 vCPU-hours."]}}